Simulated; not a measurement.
{"formula": "IrSbP", "space_group": "P2_1/c", "property": "effective masses", "method": {"name": "r²SCAN without spin–orbit coupling or phonons, as the bare bands' conductivity masses, averaged over each edge's carriers at 300 K", "program": "The DFT code and BoltzTraP2 26.3.1", "known_error": "In our tests against HSE06 with spin–orbit coupling, r²SCAN's mean masses were 8% off for the electrons of 12 semiconductors and 13% off for the holes of nine, which were mostly too light."}, "notes": ["A carrier's mass is the harmonic mean over directions.", "The distance to the next band is the least at one k-point, among the states within 0.1 eV of the edge.", "Spin–orbit coupling on its heavy atoms can change the masses markedly.", "Spin–orbit coupling splits a degenerate valence top, and can make the holes' density-of-states mass lighter.", "Coordinates of k are in the reciprocal axes of the conventional cell."], "caution": "The crystal's structure or ground state is in some doubt; see the notes after the results.", "structure": {"cell": {"a": 6.246, "b": 6.19, "c": 6.265, "beta": 112.44}, "sites": [["Ir", "4e", 0.2058, 0.0168, 0.2018], ["Sb", "4e", 0.3434, 0.623, 0.1372], ["P", "4e", 0.1487, 0.136, 0.8254]], "relaxed_in": "r²SCAN", "starting_structure": "a calculated one from the Alexandria database"}, "values": {"electron_mass_mₑ": 1.4, "electron_masses_by_direction_mₑ": {"at 10° from c": 1.2, "along b": 1.3, "at 10° from the normal to the bc plane": 1.7}, "electron_density_of_states_mass_mₑ": 2.4, "effective_density_of_conduction_states_at_300_K_per_cm3": 9.4e+19, "conduction_bottom_at": "near k = (0.05, 0, 0.04)", "distance_to_the_next_conduction_band_eV": 0.0, "hole_mass_mₑ": 0.4, "hole_masses_by_direction_mₑ": {"at 6° from [10−1]": 0.24, "along b": 0.4, "at 7° from [101]": 1.3}, "hole_density_of_states_mass_mₑ": 1.7, "effective_density_of_valence_states_at_300_K_per_cm3": 5.4e+19, "valence_top_at": "near k = (0.44, 0.49, −0.54)", "distance_to_the_next_valence_band_eV": 0.0}, "ground_state": {"method": "r²SCAN", "program": "dft", "energy_above_hull_meV_per_atom": 0, "magnetic_order": "none"}, "notes_on_the_results": {"notes": ["Two bands meet at the valence top.", "The remaining notes are on the crystal's structure and ground state.", "Without spin–orbit coupling, a narrow gap in r²SCAN of a compound of Sb, Te, Hg or Tl can be too wide as well as too narrow."]}, "run_times": {"this_property": ["r²SCAN single point with band energies, 6 runs (12 atoms, 48 k-points): from 7 s (bands at 75 k-points) to 14 s (bands at 320 k-points) on 16 vCPUs (AMD EPYC), summing to 61 s.", "r²SCAN single point with band energies (12 atoms, 48 k-points, bands at 2 k-points): 13 s on 4 vCPUs (AMD EPYC).", "BoltzTraP2, band interpolation and Boltzmann transport (12 atoms, 5 bands, 635 irreducible k-points): 30 s on 4 vCPUs (AMD EPYC).", "Together these used 19 vCPU-minutes."]}}